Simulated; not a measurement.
{"formula": "Cs3BaHg2Cl9", "space_group": "P-3m1", "property": "orbital make-up of the electronic states", "method": {"name": "r²SCAN+rVV10, with Löwdin's projections of the states", "program": "our DFT code", "known_error": "In our tests on 61 crystals, our DFT code and VASP agreed within 0.05 eV on a centre and 1 point on a share nine times in ten, but another choice of orbitals often changes a share by 10 to 60% of itself, and typically moves a centre by 0.1 eV, or by 0.3 for an early metal's d and 0.7 for a metal's p."}, "notes": ["Our DFT code projects the states on free atoms' orbitals, made orthogonal by Löwdin's method, and our own script averages over energy, so counts and shares are approximate.", "A shell's centre is the mean energy of the middle 80% of its filled states, over all its element's atoms, and its marks are the means around their 10% and 90% points. Its count includes its share of the bonds, so a formally empty shell has one too.", "Energies are from the valence-band top, and states are counted down to −17 eV. A shell may have gaps between its marks, so its centre is a mean and needn't be a level. Weight in a distant band can pull a mark far out, and the centre too.", "The shares of the highest filled and the lowest empty state are means over any states that are degenerate with them. Those within 0.3 eV can differ, since a flatter band nearby can outweigh that state.", "The empty d shell of Ba is projected on for the shares, and not for the counts.", "The empty d shell of Cs isn't projected on, so the other atoms' shares take in part of that weight.", "The d shell of Ba is wide enough to take in part of the neighbours' states, so its weight in the filled states can be too high.", "These states are calculated without spin–orbit coupling, which would split Ba 5p, Cs 5p and Hg 5d.", "The remaining notes are on the crystal's structure and ground state.", "The gap of a halide in r²SCAN+rVV10 is typically 25 to 35% too narrow, by our tests."], "caution": "Some of these results are doubtful; see the notes after them.", "values": {"filled_shells": {"Cs 5p": {"electrons_per_atom": 6.0, "centre_eV": -6.68, "lower_mark_eV": -6.8, "upper_mark_eV": -6.5}, "Ba 5p": {"electrons_per_atom": 6.0, "centre_eV": -10.89, "lower_mark_eV": -11.8, "upper_mark_eV": -10.2}, "Hg 5d": {"electrons_per_atom": 10.0, "centre_eV": -5.33, "lower_mark_eV": -5.9, "upper_mark_eV": -3.5}, "Cl 3p": {"electrons_per_atom": 5.7, "centre_eV": -1.53, "lower_mark_eV": -3.6, "upper_mark_eV": -0.8}}, "shares_within_0.3_eV_of_the_valence_band_top_percent": {"Cl 3p": 79, "Hg 5d": 17, "Ba 5d": 1, "the rest": 2}, "shares_within_0.3_eV_of_the_conduction_band_bottom_percent": {"Cl 3p": 23, "the rest": 76}, "shares_of_the_highest_filled_state_percent": {"Cl 3p": 81, "Hg 5d": 17, "the rest": 2}, "shares_of_the_lowest_empty_state_percent": {"Cl 3p": 20, "the rest": 80}}, "structure": {"cell": {"a": 7.636, "c": 9.852}, "sites": [["Cs", "1a", 0, 0, 0], ["Cs", "2d", "1/3", "2/3", 0.2932], ["Ba", "1b", 0, 0, 0.5], ["Hg", "2d", "1/3", "2/3", 0.8461], ["Cl", "3e", 0.5, 0, 0], ["Cl", "6i", 0.1715, 0.8285, 0.6921]], "relaxed_in": "r²SCAN+rVV10", "starting_structure": "a calculated one from the Alexandria database"}, "ground_state": {"method": "r²SCAN+rVV10", "program": "our DFT code", "energy_above_hull_meV_per_atom": 52, "magnetic_order": "none"}, "notes_on_the_results": {"notes": ["The highest energy at which Cs 5p holds most of the states is −6.44 eV, and the next band begins 0.50 eV above that. The highest energy at which Ba 5p holds most of the states is −10.79 eV, and the next band begins 3.90 eV above that.", "The rest of the states lies in shells that aren't named, such as most elements' outer s, or in no orbital, as between the atoms. At the conduction-band bottom it is so large that the named shells are a poor description. Most metals' empty p shells aren't projected on, so their neighbours' counts and shares take in part of that weight."]}, "run_times": {"this_property": ["Our DFT code, r²SCAN+rVV10 single point with density of states, 2 runs (15 atoms, 48 k-points, 486-point k-mesh for the density of states): 28 to 34 s each on 16 vCPUs (Intel Xeon).", "Of these, the runs added for the analysis of the shells (methods run: r²SCAN+rVV10) used 9.1 vCPU-minutes.", "Of these, the runs added for the analysis of the band edges (methods run: r²SCAN+rVV10) used 7.5 vCPU-minutes.", "A calculation may also rest on runs that weren't added for it."]}}